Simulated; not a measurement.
{"film": "amorphous In–Zn oxide (In:Zn = 1:3)", "defect": "an oxygen vacancy", "method": "Plane-wave PAW DFT in VASP 6.6.1, with the potentials In_d, Ga_d_GW, Zn, O and H, at 450 eV, in a periodic amorphous cell of about 72 metal atoms, made self-consistent at the one k-point (¼, ¼, ¼). Each run begins with a rough one in PBEsol, which in a charged cell gives a BRMIX warning, as it starts from neutral atoms. Every run is a single point at a structure that r²SCAN relaxed in our DFT code, in a cell that a learned potential had quenched. A defect's structure is a minimum from a search about one site. It needn't be the lowest there, nor its charge the stable one. The cell has one defect for about 100 O, and a uniform background cancels any charge. Its O are matched to the perfect film's by the least movement, which also names any vacant site, and a distance from the defect is from the nearest of that site and its H. The O K edge is the absorption of X-rays by one O's 1s electron, in the dipole approximation, as the mean of three polarisations. The cell is made self-consistent, without spin, with a whole 1s electron or half of one taken from that O and from the cell, in the meta-GGA r²SCAN or LAK. With that density held, the empty levels are found at four special k-points. A line's energy is its level, plus the cost in total energy of the whole hole in the same functional, plus one constant for each method, which puts crystalline ZnO's highest peak at 537.6 eV, the median of seven published spectra, which span 1.1 eV. Lines are Gaussians, 1 eV wide at half height, and there are no vibrations or excitations of a second electron. Everything is for 528 to 548 eV. The edge is where the cross-section first reaches 0.25 Mb, the mean energy is weighted by it, and a peak is a maximum that stands out by 3% of the highest. An initial-state shift is the depth of r²SCAN's 1s level with no hole, less the mean in the perfect cell. For that, the levels of the half of the atoms that lie furthest from the defect are aligned with the perfect cell's. The O is the hydroxyl's, or at a vacancy the one within 4 Å whose level the vacancy changes most, up or down. It's compared with the O at the same site of the perfect film. A film's spectrum would be the mean over all its O. In, Ga and Zn count as bonded to O within 2.65, 2.35 and 2.5 Å, and to H within 2.45, 2.2 and 2.25, and H to O within 1.3.", "film's_making": "The film is modelled by 7 cubic, periodic and stoichiometric cells of 153 atoms, with no surface and no hydrogen of their own. A learned potential cooled each from a melt, at 30 K/ps from 1,900 to 700 K, at no pressure. Most compositions were cooled more slowly, but those like this one then tend to crystallise. 3 more of this film's cells were dropped for beginning to crystallise. r²SCAN relaxed the cells to zero pressure, though a cube keeps a shear stress of about 1 GPa, and aged them: it put a vacancy (neutral, and +2) or a proton at each O, or a hydride beside each metal atom, relaxed, undid that and relaxed again, and kept any form that was over 0.04 eV lower with no O–O or metal–metal bond. A wider search can still find lower ones. A sputtered or ALD film isn't made so, and its structure may differ.", "known_errors": "At three sites in r²SCAN with a whole hole, a 3×3×3 mesh in place of the four k-points changed the cross-section by 1% on average, and moved the edge and peaks by at most 0.1 eV, though a faint peak can come or go. No larger cell was tried, and no second code has repeated a spectrum.", "lab_check": "Six measured peaks of crystalline β-Ga₂O₃, In₂O₃ and Mg(OH)₂ were compared with our nearest ones. On the scale that we had fixed beforehand, from the highest peaks of ZnO and MgO, r²SCAN's with a whole hole were 1.0 eV off on average, or 30% of the peaks' spacing, which misses our bar of 15%. That matched different peaks of MgO, so after seeing the spectra we set the scale here on ZnO alone. On it the miss is 0.5 eV (15%) with a whole hole in either functional, which is no fresh test. Half a hole does as well on the oxides, but gives no separate first peak in the hydroxide. The heights weren't checked, and we found no measured spectrum of a film like these or of a defect.", "series": "O K edges: oxygen vacancies in amorphous In–Zn oxide (In:Zn = 1:3)", "cell": {"name": "cell 2, site 113", "atoms_with_no_defect": "In18 Zn54 O81", "side_Å": 12.27, "film's_density_g/cm³": 6.03}, "charge": "0", "metals_about_the_vacant_site_in_the_perfect_film": "In2Zn2", "atoms_within_4_Å_of_the_defect_or_described_below,_by_their_numbers_in_this_cell,_xyz_in_Å": "the vacant site: 0.00 0.00 0.00; Zn 47: 0.53 -1.30 -0.52; In 11: -0.70 -0.27 1.73; In 12: 1.31 1.99 0.26; O 100: 0.23 -0.56 -2.35; O 151: -0.33 1.98 1.62; Zn 29: -1.61 -0.10 -2.03; O 105: -2.53 0.83 -0.52; O 118: 2.54 -1.13 -0.95; Zn 51: -1.62 2.51 0.09; O 73: 2.65 0.60 1.31; O 124: -2.26 -1.81 1.34; O 72: -0.11 3.01 -1.07; O 123: -0.02 -3.23 -0.32; Zn 27: 2.81 -1.44 1.10; O 85: 0.67 -0.06 3.38; O 122: 2.60 1.77 -1.44; O 96: -2.30 -1.88 -1.82; Zn 49: -3.51 -1.03 0.02; In 2: 2.11 0.35 -2.99; Zn 35: 3.69 0.48 -0.39; O 81: 1.73 -2.85 1.76; Zn 70: -1.25 -3.40 1.26; O 77: -2.38 0.22 3.05", "about_this_form": ["In r²SCAN this form's highest filled level lies over the conduction edge or within 0.3 eV of it, so in a larger cell the band may take its electrons.", "The film doesn't go back once this defect is undone, so its changes include a lasting rearrangement."], "O": "atom 124", "is": "the most changed O within 4 Å", "neighbours_(and_how_many_O_each_metal_has)": "Zn at 1.89 Å (4 O), Zn at 1.98 Å (5 O), In at 2.13 Å (6 O), In at 2.22 Å (4 O)", "from_the_defect_Å": 3.19, "in_the_perfect_film": "Zn at 1.90 Å (4 O), Zn at 2.04 Å (4 O), In at 2.14 Å (5 O), In at 2.19 Å (6 O)", "moved_from_there_Å": 0.14, "initial-state_shift_in_r²SCAN_eV": -0.24, "of_which_the_change_from_the_perfect_film_eV": -0.33, "absorption_in_the_perfect_film": {"cross-section_in_Mb_at_every_0.5_eV_from_528_eV": {"r²SCAN, whole hole": "0.00 0.00 0.00 0.00 0.00 0.02 0.05 0.14 0.29 0.51 0.69 0.80 0.84 0.81 0.72 0.69 0.73 0.75 0.77 0.83 0.96 1.01 0.91 0.77 0.67 0.58 0.44 0.33 0.30 0.33 0.32 0.30 0.31 0.33 0.35 0.36 0.37 0.38 0.38 0.34 0.30", "r²SCAN, half a hole": "0.00 0.00 0.00 0.00 0.01 0.04 0.10 0.19 0.36 0.54 0.69 0.80 0.89 0.80 0.69 0.70 0.75 0.81 0.85 0.99 1.12 1.21 1.14 1.03 0.95 0.78 0.56 0.46 0.44 0.42 0.37 0.37 0.39 0.41 0.41 0.43 0.46 0.45 0.42 0.36 0.31", "LAK, whole hole": "0.00 0.00 0.00 0.00 0.00 0.02 0.07 0.16 0.32 0.52 0.67 0.77 0.81 0.78 0.71 0.69 0.72 0.73 0.74 0.79 0.92 0.96 0.86 0.72 0.64 0.57 0.45 0.33 0.29 0.32 0.32 0.30 0.30 0.32 0.34 0.35 0.36 0.38 0.37 0.34 0.29"}, "peaks_in_eV_(and_Mb)": {"r²SCAN, whole hole": "534.1 (0.84), 538.4 (1.01), 546.5 (0.38)", "r²SCAN, half a hole": "534.0 (0.89), 538.5 (1.21), 546.1 (0.46)", "LAK, whole hole": "534.1 (0.81), 538.4 (0.96), 542.8 (0.33), 546.6 (0.38)"}, "edge_eV": {"r²SCAN, whole hole": 531.89, "r²SCAN, half a hole": 531.69, "LAK, whole hole": 531.82}, "mean_energy_eV": {"r²SCAN, whole hole": 538.57, "r²SCAN, half a hole": 538.77, "LAK, whole hole": 538.55}}, "absorption_with_the_defect": {"cross-section_in_Mb_at_every_0.5_eV_from_528_eV": {"r²SCAN, whole hole": "0.00 0.00 0.00 0.00 0.02 0.06 0.11 0.20 0.35 0.48 0.57 0.64 0.66 0.65 0.67 0.69 0.72 0.72 0.82 0.95 0.98 0.94 0.88 0.80 0.71 0.58 0.45 0.38 0.36 0.34 0.31 0.31 0.36 0.39 0.38 0.39 0.38 0.36 0.34 0.30 0.27", "r²SCAN, half a hole": "0.00 0.00 0.01 0.04 0.09 0.11 0.19 0.31 0.43 0.51 0.59 0.66 0.66 0.64 0.66 0.70 0.71 0.79 0.94 1.03 1.10 1.12 1.09 1.05 0.95 0.76 0.60 0.53 0.47 0.40 0.37 0.41 0.46 0.46 0.47 0.47 0.44 0.40 0.36 0.31 0.32", "LAK, whole hole": "0.00 0.00 0.00 0.01 0.03 0.07 0.12 0.22 0.36 0.47 0.55 0.62 0.64 0.64 0.66 0.68 0.68 0.70 0.80 0.92 0.94 0.89 0.82 0.75 0.68 0.57 0.44 0.38 0.35 0.33 0.30 0.30 0.35 0.37 0.37 0.38 0.38 0.36 0.33 0.29 0.27"}, "peaks_in_eV_(and_Mb)": {"r²SCAN, whole hole": "537.9 (0.98), 545.6 (0.39)", "r²SCAN, half a hole": "538.4 (1.13), 545.2 (0.47)", "LAK, whole hole": "537.8 (0.94), 545.7 (0.38)"}, "edge_eV": {"r²SCAN, whole hole": 531.68, "r²SCAN, half a hole": 531.26, "LAK, whole hole": 531.6}, "mean_energy_eV": {"r²SCAN, whole hole": 538.67, "r²SCAN, half a hole": 538.77, "LAK, whole hole": 538.65}}, "change_from_the_perfect_film_eV": {"edge": {"r²SCAN, whole hole": -0.21, "r²SCAN, half a hole": -0.43, "LAK, whole hole": -0.21}, "mean energy": {"r²SCAN, whole hole": 0.1, "r²SCAN, half a hole": 0.0, "LAK, whole hole": 0.1}}, "run_times": ["r²SCAN ground state, with core levels and field gradients, in VASP, 2 runs (152 to 153 atoms): 330 to 380 s each on 16 vCPUs (Intel Xeon).", "r²SCAN single point with a core hole, and its absorption at that density, in VASP, 2 runs (152 to 153 atoms): 924 to 1,173 s each on 16 vCPUs (AMD EPYC, Intel Xeon).", "r²SCAN single point with half a core hole, and its absorption at that density, in VASP, 2 runs (152 to 153 atoms): 1,024 to 1,104 s each on 16 vCPUs (AMD EPYC).", "LAK single point with a core hole, and its absorption at that density, in VASP, 2 runs (152 to 153 atoms): 1,764 to 1,800 s each on 16 vCPUs (AMD EPYC).", "LAK ground state, with core levels and field gradients, in VASP, 2 runs (152 to 153 atoms): 454 to 617 s each on 16 vCPUs (Intel Xeon)."]}